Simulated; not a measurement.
{"formula": "AcMg3P3", "space_group": "R-3", "property": "orbital make-up of the electronic states", "method": {"name": "r²SCAN+rVV10, with Löwdin's projections of the states", "program": "our DFT code", "known_error": "In our tests on 61 crystals, our DFT code and VASP agreed within 0.05 eV on a centre and 1 point on a share nine times in ten, but another choice of orbitals often changes a share by 10 to 60% of itself, and typically moves a centre by 0.1 eV, or by 0.3 for an early metal's d and 0.7 for a metal's p."}, "notes": ["Our DFT code projects the states on free atoms' orbitals, made orthogonal by Löwdin's method, and our own script averages over energy, so counts and shares are approximate.", "A shell's centre is the mean energy of the middle 80% of its filled states, over all its element's atoms, and its marks are the means around their 10% and 90% points. Its count includes its share of the bonds, so a formally empty shell has one too.", "Energies are from the valence-band top, and states are counted down to −12 eV, or −17 for Ac 6d and P 3p. A shell may have gaps between its marks, so its centre is a mean and needn't be a level. Weight in a distant band can pull a mark far out, and the centre too.", "The shares of the highest filled and the lowest empty state are means over any states that are degenerate with them. Those within 0.3 eV can differ, since a flatter band nearby can outweigh that state.", "The rest of the states lies in shells that aren't named, such as most elements' outer s, or in no orbital, as between the atoms. Most metals' empty p shells aren't projected on, so their neighbours' counts and shares take in part of that weight.", "The d shell of Ac is wide enough to take in part of the neighbours' states, so its weight in the filled states can be too high.", "The f shell of Ac is empty in the free atom, so its count is mixed in from other states, and its weight in the filled states depends much on the projection.", "The values leave out spin–orbit coupling.", "The remaining notes are on the crystal's structure and ground state.", "The gap in r²SCAN+rVV10 is typically 20 to 30% too narrow, by our tests."], "values": {"filled_shells": {"Ac 6d": {"electrons_per_atom": 2.0, "centre_eV": null, "lower_mark_eV": null, "upper_mark_eV": -0.8}, "Ac 5f": {"electrons_per_atom": 0.5, "centre_eV": -2.26, "lower_mark_eV": -8.9, "upper_mark_eV": -0.3}, "P 3p": {"electrons_per_atom": 4.6, "centre_eV": -1.56, "lower_mark_eV": -3.2, "upper_mark_eV": -0.4}}, "shares_within_0.3_eV_of_the_valence_band_top_percent": {"P 3p": 88, "Ac 5f": 5, "Ac 6d": 3, "the rest": 4}, "shares_within_0.3_eV_of_the_conduction_band_bottom_percent": {"Ac 6d": 60, "P 3p": 11, "Ac 5f": 2, "the rest": 27}, "shares_of_the_highest_filled_state_percent": {"P 3p": 88, "Ac 5f": 9, "the rest": 3}, "shares_of_the_lowest_empty_state_percent": {"Ac 6d": 55, "P 3p": 14, "Ac 5f": 1, "the rest": 30}}, "structure": {"cell": {"a": 7.454, "c": 21.722}, "sites": [["Ac", "6c", 0, 0, 0.1668], ["Mg", "18f", 0.0074, 0.3165, 0.6227], ["P", "18f", 0.0042, 0.3518, 0.4105]], "relaxed_in": "r²SCAN+rVV10", "starting_structure": "a calculated one from the Alexandria database"}, "ground_state": {"method": "r²SCAN+rVV10", "program": "our DFT code", "energy_above_hull_meV_per_atom": 39, "magnetic_order": "none"}, "notes_on_the_results": {"notes": ["Part of Ac 6d lies far down, among the s bands, which pull its lower mark down to −9.2 eV, and can pull its centre too, which comes out at −3.02 eV, so neither is given as a value."]}, "run_times": {"this_property": ["Our DFT code, r²SCAN+rVV10 single point with density of states (14 atoms, 4×4×4 k-mesh, 9×9×9 k-mesh for the density of states): 78 s on 16 vCPUs (Intel Xeon)."]}}